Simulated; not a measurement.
{"material": "perovskite LaAlO₃, as a (001) film at 0% biaxial strain", "wanted": "its permittivity, soft modes and gap, as a capacitor's dielectric", "series": ["perovskite LaAlO₃, as a (001) film under biaxial strain: the strain changes", "perovskite LaAlO₃, as a (hkl) film at 0% biaxial strain: the film's plane changes", "perovskite LaMO₃, as a (001) film at 0% biaxial strain: M changes"], "method": "Plane-wave PAW DFT in VASP 6.6.1 (a patched build, r10), at 0 K and without spin, in a neutral periodic cell, La₄Al₄O₁₂. It has a cutoff of 600 eV, mostly the GW potentials, a correction for Pulay stress, and 16 k-points, moved a quarter of a step off Γ. The learned potential PET-MAD searched for distortions from 34 shaken starts, in 2 orientations, and PBEsol relaxed its lowest 3 minima and went on from the lowest. Each functional relaxed the atoms and the lattice itself, and went on downhill wherever a vibration at Γ was unstable, alone or with a strain, whose stiffness was taken from the learned potential. So only distortions with this cell's period were tried. The film is a bulk cell with no surfaces, which can stretch and shear out of its plane. Its strain is counted from the stress-free cell's lattice in the same functional, made cubic at its own volume, and is positive in tension. Force constants are by central differences: along all 57 directions in PBEsol, and along the soft and polar ones (8 in r²SCAN+rVV10 and 9 in the LDA) in the others, with PBEsol's between the rest. Optical permittivities and Born charges are by perturbation theory, which VASP doesn't have for meta-GGAs. So each permittivity that is labelled r²SCAN+rVV10 has that functional's structure and forces, but PBEsol's optical part and Born charges on that structure. For fields of 1 MV/cm, the atoms are relaxed at fixed strain under the field's forces on their zero-field Born charges, with the symmetry that the field leaves. Gaps are on a finer mesh through Γ. A hybrid's is for the r²SCAN+rVV10 structure, as PBEsol's gap there plus the hybrid's change from it on a coarse mesh. The dielectric-dependent hybrid is PBE0 with its share of exact exchange set to 1 over PBEsol's mean optical permittivity there.", "definitions": "Permittivities are relative and at fixed strain, for one domain with classical ions at 0 K, and have no part from moving walls, hopping defects or carriers. a, b and c are the conventional axes of the ideal perovskite structure, as this cell deforms them. Where it shears them, values along a, b and c are along the three perpendicular directions that lie nearest to them. A mean is a third of the trace. A numerical range is for every force constant being 0.1 eV/Å² stiffer or softer, and a permittivity is given as over a value where a direction that carries a dipole is too flat to resolve. The permittivity between two fields is the change in electric displacement over the change in field, each applied to the relaxed cell. An axis's soft mode is the lowest transverse vibration that gives at least a tenth of the ions' permittivity along it, or else the one that gives most. Where several give about a tenth, a slight change in the forces can change which that is. Even with no strain, a film's plane can split equal vibrations, and so their share. Vibrations within 5 per cm of each other count as one. A negative frequency is an imaginary one. A polar distortion is one that allows a polarisation which the ions on their ideal sites wouldn't, and may be only a dopant's off-centring. Shifts are from the nearest ideal sites, less the anions' mean shift. Their polarisation has no part from the electrons, and includes that of the atoms that move around a dopant or vacancy, which isn't ferroelectricity. Space groups hold within 0.012 Å, and coordinations are Hoppe's effective ones. A cell's framework is the bonds of the cations on Al's sites, up to 1.3 times each one's mean length. The cell counts as its phase while it keeps most of the ideal framework's bonds, gains few others, and keeps roughly its shape, so it may be tilted, distorted, or rebuilt around a dopant.", "known_errors": ["Against measurements, where the first method is judged by marks that were set beforehand. In these checks alone, a cell with any polar distortion counts as having a 1/ε of 0, since none of the measured crystals is ferroelectric.", "1/ε of zirconates, hafnates, scandates and like perovskites at room temperature, in r²SCAN+rVV10, PBEsol and the LDA: 22 values are off by a mean 10%, 13% and 11%, or with signs −2.5%, −8% and −2.3% (mark 20%). That passes.", "1/ε between undoped oxides or their axes, in r²SCAN+rVV10, PBEsol and the LDA: 20 changes are off by 23%, 24% and 26% of their mean size (mark 50%); the sign is right in 20, 20 and 20 of 20 (mark 80%). That passes. Scored again afterwards, with each polar cell's own permittivity: 20 changes are off by 24%, 26% and 26% of their mean size; the sign is right in 20, 19 and 20 of 20.", "Anatase's soft mode under strain, with no measurement on strained rutile, in r²SCAN+rVV10, PBEsol and the LDA: 3 changes are off by 113%, 121% and 62% of their mean size (mark 50%); the sign is right in 3, 3 and 3 of 3 (mark 100%). That misses.", "The permittivity in a field has no check against measurements for such oxides.", "Undoped oxides' soft modes at room temperature, in r²SCAN+rVV10, PBEsol and the LDA: 11 values are off by a mean 17%, 27% and 15%, or with signs −14%, −27% and −9% (mark 15%). That misses.", "Lattice constants from rutile to RuO₂, IrO₂ and SnO₂, in r²SCAN+rVV10, PBEsol and the LDA: 6 changes are off by 10%, 17% and 16% of their mean size (mark 20%); the sign is right in 6, 6 and 6 of 6 (mark 100%). That passes.", "Undoped oxides' lattice constants at room temperature, in r²SCAN+rVV10, PBEsol and the LDA: 12 values are off by a mean 0.2%, 0.3% and 1.2%, or with signs −0.2%, −0.3% and −1.2% (mark 0.5%). That passes.", "Undoped oxides' optical permittivity, which for the first method is PBEsol's on its structure, in r²SCAN+rVV10, PBEsol and the LDA: 7 values are off by a mean 15%, 16% and 15%, or with signs 15%, 16% and 15% (mark 10%). That misses.", "Undoped oxides' gaps, mostly optical ones, in HSE06, the dielectric-dependent hybrid, r²SCAN+rVV10, PBEsol and the LDA: 18 values are off by a mean 8%, 6%, 29%, 42% and 40%, or with signs −2.6%, 3.0%, −29%, −42% and −40% (mark 10%); 11 changes are off by 38%, 20%, 38%, 48% and 43% of their mean size (mark 50%); the sign is right in 10, 11, 10, 9 and 10 of 11 (mark 80%). That passes.", "A ferroelectric cell's permittivity is that of one frozen domain. So a dopant or strain that makes it more polar can lower it here, and yet raise it at room temperature, by bringing the Curie point nearer. No such permittivity has a check against measurements.", "A finer k-mesh moved a soft mode's force constant by up to 0.1 eV/Å² in rutile, anatase and SrTiO₃, which is about 3% of a permittivity of 100, and 30% of one of 1,000. Equivalent axes can differ by as much. Four cases were repeated whole on finer meshes, which moved their gaps by under 1%.", "In the first 63 repeats in Quantum ESPRESSO, with other potentials, PBEsol's 1/ε differed by a median 3%. Soft crystals differed more: KTaO₃'s permittivity was about 330 here and 2,500 there, and BaO's 109 and 75.", "The learned potential slightly favours polar forms. Of the first 135 cells that were searched again from another seed, two ended lower, by 1 and 4 meV per formula unit. "], "doubts": ["Some of these results are doubtful; see the notes after them."], "static_permittivity_normal_to_the_film": {"r²SCAN+rVV10": 26.3, "PBEsol": 27.0, "LDA": 25.5}, "static_permittivity_along_a_b_c": {"r²SCAN+rVV10": [26.3, 26.3, 26.3], "PBEsol": [26.9, 26.8, 27.0], "LDA": [25.5, 25.5, 25.5]}, "mean_static_permittivity": {"r²SCAN+rVV10": 26.3, "PBEsol": 26.9, "LDA": 25.5}, "principal_static_permittivities": {"r²SCAN+rVV10": [25.4, 25.5, 28.1], "PBEsol": [25.0, 26.7, 29.1], "LDA": [24.1, 25.4, 27.1]}, "optical_permittivity_along_a_b_c": {"PBEsol on the r²SCAN+rVV10 structure": [4.81, 4.81, 4.81], "PBEsol": [4.79, 4.73, 4.8], "LDA": [4.77, 4.72, 4.78]}, "normal to the film": {"static_permittivity's_numerical_range": {"r²SCAN+rVV10": [26.0, 26.6], "PBEsol": [26.7, 27.4], "LDA": [25.2, 25.8]}, "permittivity_between_fields_of_±1_MV_per_cm": {"r²SCAN+rVV10": 26.3, "PBEsol": 27.0, "LDA": 25.6}, "polarisation_gained_in_each_field_uC_per_cm2": {"r²SCAN+rVV10": [2.24, 2.24], "PBEsol": [2.3, 2.3], "LDA": [2.18, 2.18]}, "energy_stored_in_each_field_J_per_cm3": {"r²SCAN+rVV10": [1.12, 1.12], "PBEsol": [1.15, 1.15], "LDA": [1.09, 1.09]}}, "soft_mode_along_a_b_c_per_cm": {"r²SCAN+rVV10": [169, 169, 169], "PBEsol": [165, 174, 165], "LDA": [175, 181, 175]}, "its_share_of_the_ions'_permittivity": {"r²SCAN+rVV10": [0.31, 0.31, 0.27], "PBEsol": [0.42, 0.72, 0.4], "LDA": [0.4, 0.7, 0.37]}, "the_cell's_lowest_and_highest_optical_vibration_per_cm": {"PBEsol": [28, 753]}, "gap_eV": {"r²SCAN+rVV10": 4.31, "PBEsol": 3.76, "LDA": 3.75, "HSE06": 5.29, "dielectric-dependent hybrid": 5.66}, "dielectric-dependent_hybrid's_share_of_exact_exchange": 0.208, "space_group": {"r²SCAN+rVV10": "C2/c", "PBEsol": "P-1", "LDA": "P-1"}, "a_b_c_A": {"r²SCAN+rVV10": [3.781, 3.781, 3.782], "PBEsol": [3.779, 3.779, 3.783], "LDA": [3.748, 3.748, 3.752]}, "angles_deg": {"r²SCAN+rVV10": [89.9, 90.1, 90.0], "PBEsol": [90.0, 90.2, 90.0], "LDA": [90.0, 90.2, 90.0]}, "volume_per_formula_unit_A3": {"r²SCAN+rVV10": 54.06, "PBEsol": 54.03, "LDA": 52.71}, "mean_polar_shift_of_Al_along_a_b_c_A": {"r²SCAN+rVV10": [0.0, 0.0, 0.0], "PBEsol": [0.0, 0.0, 0.0], "LDA": [0.0, 0.0, 0.0]}, "mean_angle_at_the_anions_that_join_octahedra_deg": {"r²SCAN+rVV10": 171.0, "PBEsol": 168.2, "LDA": 169.5}, "as_a_film": {"normal_along_a_b_c": [0.0, 0.0, 1.0], "mean_stress_in_the_plane_GPa": {"r²SCAN+rVV10": 0.1, "PBEsol": 0.3, "LDA": 0.3}, "energy_over_the_stress-free_cell_meV_per_formula_unit": {"r²SCAN+rVV10": 0.2, "PBEsol": 0.4, "LDA": 0.4}}, "what_explains_them_in_r²SCAN+rVV10": {"by_element": {"La": {"mean_bond_A": 2.65, "shortest_bond_A": 2.524, "coordination": 11.4, "largest_shift_A": 0.0, "mean_PBEsol_born_charge_along_a_b_c_e": [4.44, 4.44, 4.45]}, "Al": {"mean_bond_A": 1.896, "shortest_bond_A": 1.896, "coordination": 6.0, "largest_shift_A": 0.0, "mean_PBEsol_born_charge_along_a_b_c_e": [2.92, 2.92, 2.91]}, "O": {"largest_shift_A": 0.15, "mean_PBEsol_born_charge_along_a_b_c_e": [-2.45, -2.45, -2.46]}}, "framework's_bonds": {"ideal": 24, "lost": 0, "new": 0}, "valence_edge": {"over_the_mean_potential_at_the_oxygen_cores_eV": 121.87, "elements'_shares": {"O": 0.96}}, "conduction_edge": {"over_the_mean_potential_at_the_oxygen_cores_eV": 126.18, "elements'_shares": {"La": 0.87, "O": 0.12}}}, "changes": {"from": "perovskite LaAlO₃, stress-free", "1000 over the mean static permittivity": {"r²SCAN+rVV10": -0.1, "PBEsol": -0.2, "LDA": -0.3, "methods_agree_on_the_sign": "too close to tell"}, "the gap, in eV": {"r²SCAN+rVV10": 0.12, "PBEsol": 0.03, "LDA": 0.02, "HSE06": 0.14, "dielectric-dependent hybrid": 0.13, "methods_agree_on_the_sign": "too close to tell"}}, "r²SCAN+rVV10_structure": {"cell_A": [[3.781, 3.781, 0.0], [3.781, -3.781, 0.0], [0.014, -0.015, -7.563]], "fractional_positions": {"La": "0.0000 0.0000 0.5000; 0.0000 0.0000 0.0000; 0.5000 0.5000 0.5000; 0.5000 0.5000 0.0000", "Al": "0.0000 0.5000 0.7500; 0.0000 0.5000 0.2500; 0.5000 0.0000 0.7500; 0.5000 0.0000 0.2500", "O": "0.9733 0.5000 0.5000; 0.0267 0.5000 0.0000; 0.2348 0.2348 0.7367; 0.5267 0.0000 0.5000; 0.2652 0.2652 0.2633; 0.4733 0.0000 0.0000; 0.2652 0.7348 0.7367; 0.2348 0.7652 0.2633; 0.7348 0.2652 0.7633; 0.7652 0.7652 0.7633; 0.7652 0.2348 0.2367; 0.7348 0.7348 0.2367"}}, "notes_on_the_results": {"doubts": ["In r²SCAN+rVV10, PBEsol and the LDA a vibration is so flat that the space group, and the directions of any tilts or polarisation, aren't settled."]}, "run_times": ["a search with the learned potential PET-MAD, 2 runs (20 atoms): 62 to 97 s each on 16 vCPUs (AMD EPYC, Intel Xeon).", "PBEsol relaxation in VASP, 8 runs (20 atoms): 97 to 380 s each on 16 vCPUs (AMD EPYC, Intel Xeon).", "PBEsol forces on displaced atoms in VASP, 5 runs (20 atoms): 468 to 889 s each on 16 vCPUs (AMD EPYC, Intel Xeon).", "r²SCAN+rVV10 relaxation in VASP, 2 runs (20 atoms): 671 to 1,103 s each on 16 vCPUs (AMD EPYC).", "PBEsol permittivity and Born charges by perturbation theory in VASP, 3 runs (20 atoms): 335 to 805 s each on 16 vCPUs (AMD EPYC).", "r²SCAN+rVV10 forces on displaced atoms in VASP, 4 runs (20 atoms): 537 to 740 s each on 16 vCPUs (AMD EPYC, Intel Xeon).", "r²SCAN+rVV10 relaxation under constant forces in VASP, 2 runs (20 atoms): 557 to 1,282 s each on 16 vCPUs (AMD EPYC).", "r²SCAN+rVV10 levels on a fine mesh in VASP (20 atoms): 278 s on 16 vCPUs (AMD EPYC).", "PBEsol relaxation under constant forces in VASP (20 atoms): 164 s on 16 vCPUs (AMD EPYC).", "PBEsol levels on a fine mesh in VASP, 3 runs (20 atoms): 130 to 150 s each on 16 vCPUs (AMD EPYC).", "LDA relaxation in VASP, 2 runs (20 atoms): 168 to 229 s each on 16 vCPUs (AMD EPYC).", "LDA forces on displaced atoms in VASP, 2 runs (20 atoms): 317 to 360 s each on 16 vCPUs (AMD EPYC, Intel Xeon).", "LDA permittivity and Born charges by perturbation theory in VASP (20 atoms): 405 s on 16 vCPUs (AMD EPYC).", "LDA relaxation under constant forces in VASP (20 atoms): 159 s on 16 vCPUs (Intel Xeon).", "LDA levels on a fine mesh in VASP (20 atoms): 143 s on 16 vCPUs (AMD EPYC).", "HSE06 single point in VASP, 2 runs (20 atoms): 252 to 255 s each on 32 vCPUs (AMD EPYC, Intel Xeon).", "dielectric-dependent hybrid single point in VASP (20 atoms): 228 s on 32 vCPUs (AMD EPYC)."]}